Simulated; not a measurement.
{"formula": "GaS", "space_group": "P6_3/mmc", "property": "dielectric response", "method": {"name": "r²SCAN perturbation theory for the field, and r²SCAN+rVV10 finite displacements for the vibrations, at 0 K", "program": "dft", "known_error": "In our tests against measurements, in r²SCAN, electronic permittivities of main-group and closed-shell compounds were typically 4% too high (65 crystals), and static ones under 20 were 4% off (85, mostly measured at room temperature)."}, "notes": ["The indices and the reflectance, at normal incidence, hold well below the gap and above the vibrations, and the polarisability is by Clausius and Mossotti's relation. A single permittivity is a mean over directions, and the single index and the reflectance follow from the mean electronic permittivity. The principal indices are listed lowest first, and the birefringence is their spread.", "Tensors have x along a and y in the plane of a and b, and a Born tensor is that of the atom at its site's listed position, with a row for each direction of the field.", "The listed frequencies are harmonic, at Γ and transverse, with each degenerate set given once. Stability away from Γ wasn't calculated.", "The remaining notes are on the crystal's structure and ground state.", "The gap in r²SCAN+rVV10 is typically 20 to 30% too narrow, by our tests."], "structure": {"cell": {"a": 3.579, "c": 15.565}, "sites": [["Ga", "4f", "1/3", "2/3", 0.1717], ["S", "4f", "1/3", "2/3", 0.6029]], "relaxed_in": "r²SCAN+rVV10", "starting_structure": "a measured one from the Crystallography Open Database"}, "values": {"static_permittivity": 8.03, "electronic_permittivity": 5.86, "ionic_permittivity": 2.17, "refractive_index": 2.42, "principal_refractive_indices": [2.199, 2.524, 2.524], "birefringence": 0.325, "reflectance_below_the_gap": 0.173, "electronic_polarisability_Å3_per_formula_unit": 6.37, "static_permittivity_tensor": [[9.39, 0, 0], [0, 9.39, 0], [0, 0, 5.31]], "electronic_permittivity_tensor": [[6.37, 0, 0], [0, 6.37, 0], [0, 0, 4.84]], "born_charges_e": [{"site": "Ga", "mean": 1.83, "tensor": [[2.25, 0, 0], [0, 2.25, 0], [0, 0, 0.97]]}, {"site": "S", "mean": -1.83, "tensor": [[-2.25, 0, 0], [0, -2.25, 0], [0, 0, -0.97]]}], "infrared_active_frequencies_cm-1": [296, 323], "permittivity_that_each_adds": [2.01, 0.16], "other_optical_frequencies_cm-1": [23, 43, 72, 75, 182, 189, 291, 292, 296, 341, 364, 366], "highest_polar_longitudinal_frequency_cm-1": 359}, "measured": ["The measured highest Raman-active phonon that isn't an LO mode is 359 cm⁻¹, by Raman spectroscopy, on an as-grown crystal (Aitzhanov et al., Materials, 2022).", "The measured static permittivity is 8.63, a mean over directions (quoted by Petousis et al., Scientific Data, 2017).", "The measured static permittivity is 10.6, in the basal plane, at 295 K, from a fit to far-infrared transmission, on a single crystal (Kuroda and Nishina, Physical Review B, 1979).", "The measured electronic permittivity is 7.2, in the basal plane, at 295 K, by far-infrared transmission, on a single crystal (Kuroda and Nishina, Physical Review B, 1979).", "A measured frequency includes anharmonicity, which a harmonic one leaves out, and a mode that the measurement doesn't see can lie higher.", "A static permittivity can change greatly with temperature where a phonon is soft.", "Measured: electronic permittivity 6.7 (hexagonal, in the basal plane).", "Measured: highest zone-centre phonon 359.9 cm⁻¹ (β, 298 K, A1g mode, Raman).", "Measured: highest zone-centre phonon 357.6 cm⁻¹ (β, 298 K, A1g mode, Raman).", "Measured: highest zone-centre phonon 360.7 cm⁻¹ (β, 298 K, A1g mode, Raman).", "Measured: refractive index 2.715 (at 633 nm)."], "ground_state": {"method": "r²SCAN+rVV10", "program": "dft", "energy_above_hull_meV_per_atom": 0, "magnetic_order": "none"}, "notes_on_the_results": {"notes": ["Of the 2.17 that the ions add to the mean permittivity, 2.01 comes from the vibration at 296 cm⁻¹ (kinetic energy 69% S and 31% Ga). The polar vibrations' mean frequency, weighted by what each adds and taken over inverse squares, is 297 cm⁻¹.", "The lowest optical vibration's kinetic energy is 69% Ga and 31% S, and the highest one's 52% Ga and 48% S.", "The structure's symmetry forbids piezoelectricity."]}, "run_times": {"this_property": ["r²SCAN+rVV10 finite-difference Γ-point phonons with their ground state (8 atoms, 128 k-points): 35 s on 16 vCPUs (Intel Xeon).", "r²SCAN DFPT permittivity and Born charges with their ground state (8 atoms, 128 k-points, 128-point k-mesh for the field's response in a reduced basis): 49 s on 16 vCPUs (Intel Xeon).", "Together these used 22 vCPU-minutes."]}}